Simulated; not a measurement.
{"step": "cod* + O* → cyclo[CH2CH2CHCHCH2CHCHCH]* + OH*", "abbreviations": {"cod": "1,5-cyclooctadiene, C8H12"}, "face": "Pt(111)", "about": "Part of a network of reactions for the thermal atomic layer deposition of Pt on itself. The slab was cut from the crystal at rev-vdW-DF2's lattice (a = 3.954 Å), and is 6.8 Å thick, with its lowest 50% of atoms held. In rev-vdW-DF2's tests of this slab with Cl, CO and an adatom, a finer k-mesh than the energies' moved an energy of adsorption by up to 0.02 eV (1.5%), a wider cell (where the site was the same) by 0.03 eV (1.7%), and more held layers by 0.04 eV (2.7%), where the percentages are of those energies' mean size.", "method": "Plane-wave PAW DFT in our DFT code. rev-vdW-DF2 made the structures and vibrations, from starts that learned potentials proposed, and r²SCAN+rVV10, optB88-vdW and RPBE are single points on those structures. optB88-vdW is close kin to rev-vdW-DF2, so their agreement shows little, and RPBE has no dispersion, so it binds large fragments too weakly. A star marks what is adsorbed. Each fragment is alone in its cell on a clean face, where a film that grows is crowded and rough. Energies are electronic, with no zero-point energy unless they say so. The slab is Pt76, with its lowest 38 atoms held, in a cell of 1.29 nm² by 25 Å, with a dipole correction. Its k-mesh is 2×2 shifted for structures and 3×3 shifted for energies, which are extrapolated from a Gaussian smearing of 0.2 eV. Each energy had a search for lower electronic states. rev-vdW-DF2's also tested for a magnet, and the other methods have spin only where it found one. Wavenumbers are with the slab held still, so by the reduced mass the stretch of a bond to one of its atoms is too low, by up to about half where that atom is much the lighter. Reactants and products are each at their lowest found, and apart, from runs that aren't among those timed here. Atoms count as bonded within 1.22 times the sum of their covalent radii plus 0.1 Å, and hollows of different stacking aren't told apart.", "search": "The learned potential PET-MAD began 18 scans and 40 guesses with the bonds half made, and refined the lowest, which it also tried at 24 other places. Another learned potential climbed from 32 copies of the lowest tops. DFT tried 2 of the lowest paths, and a lower one may exist. Moves between sites and conformers are taken to be faster than the step. One calculator jumped between all these structures, which is the likely cause of any warning on its trajectory's energy.", "known_errors": ["Against 15 barriers of small molecules on Ru, Rh, Ir and NiAl, derived from measurements (three are those of functionals that match molecular beams, one of them RPBE), the mean absolute error was 0.41 eV (46% of the mean size) in rev-vdW-DF2, 0.50 (55%) in r²SCAN+rVV10, 0.35 (39%) in optB88-vdW and 0.16 (18%) in RPBE. On average rev-vdW-DF2 put the 7 from the gas 0.56 eV (77%) too low, the 5 splittings on the surface 0.29 eV (31%) too low and the 3 recombinations 0.28 eV (22%) too high. In rev-vdW-DF2, 29 differences between them of over 0.2 eV (0.87 on average) were 58% off, and 86% had the right sign. So rev-vdW-DF2 missed our pass mark (0.2 eV and 25%, with differences under 50% off and 85% right in sign). RPBE met it. Trends between faces are barely tested. No measured case had a halogen, a precursor or a large ligand, or was on Mo or a silicide.", "A random 162 steps were searched again on PET-MAD alone, about three times as hard and from another seed. In rev-vdW-DF2 its top was over 0.1 eV lower (about 14% of a typical barrier) in 24, and that much higher in 11. Only 10 of the lower ones were converged saddles that lead to the products, and those were at most 0.5 eV lower.", "As a test of the program alone, VASP made r²SCAN+rVV10 single points on the same structures for 1099 steps of smaller fragments without spin. Its barriers differed from our DFT code's by a mean 0.004 eV (0.6% of their mean size), and by at most 0.03."], "outcome": "The top is a saddle that was converged on DFT's forces, with a negative curvature along its mode. DFT relaxations from its two sides gave the structures before and after it. Those could stop at 0.05 eV/Å, so either may be a shelf and no true minimum.", "top_above_the_reactants_eV": {"rev-vdW-DF2": 0.98, "r²SCAN+rVV10": 1.02, "optB88-vdW": 0.99, "RPBE": 1.06, "range": "0.08 eV, 8% of their mean size (0.04 eV without RPBE)"}, "reaction_energy_eV": {"rev-vdW-DF2": -0.3, "r²SCAN+rVV10": -0.34, "optB88-vdW": -0.24, "RPBE": -0.22, "range": "0.12 eV, 44% of their mean size (0.10 eV without RPBE)", "signs": "agree"}, "rates": {"about": "By transition-state theory, at kT/h over the highest in free energy of the top and the two sides, with no tunnelling, diffusion or count of equivalent paths. Where two fragments meet, a constant is per site, and is to be multiplied by both coverages. The adsorbate's atoms vibrate harmonically on a rigid slab, with imaginary modes and those under 50 cm⁻¹ raised to that, which understates the entropy of what is loosely bound.", "°C": [200, 300, 400], "forward": {"rev-vdW-DF2_zero_point_change_to_the_top_eV": -0.13, "rev-vdW-DF2_prefactor_over_the_top_at_300_°C_per_s": "6.1e+12", "log10_rate_constant_per_s": {"rev-vdW-DF2": [3.7, 5.3, 6.5], "r²SCAN+rVV10": [3.3, 5.0, 6.2], "optB88-vdW": [3.6, 5.2, 6.4], "RPBE": [2.8, 4.6, 5.9], "range": [0.9, 0.7, 0.6], "range_without_RPBE": [0.4, 0.3, 0.3]}}, "backward": {"rev-vdW-DF2_zero_point_change_to_the_top_eV": -0.12, "rev-vdW-DF2_prefactor_over_the_top_at_300_°C_per_s": "4.0e+12", "log10_rate_constant_per_s": {"rev-vdW-DF2": [0.2, 2.4, 3.9], "r²SCAN+rVV10": [-0.5, 1.8, 3.4], "optB88-vdW": [0.8, 2.9, 4.3], "RPBE": [0.3, 2.4, 4.0], "range": [1.3, 1.1, 0.9], "range_without_RPBE": [1.3, 1.1, 0.9]}}}, "in_rev-vdW-DF2": {"apart": {"cod*": "C to 1 Pt (×4)", "O*": "O to 3 Pt", "cyclo[CH2CH2CHCHCH2CHCHCH]*": "C to 1 Pt (×5)", "OH*": "O to 2 Pt"}, "along_the_path": {"before": {"eV_against_the_top_on_the_structures_mesh": -0.7, "parting_C8–H9_Å": 1.1, "forming_H9–O21_Å": 2.24, "bonded": "C to 1 Pt (×4); O to 3 Pt"}, "top": {"eV_against_the_top_on_the_structures_mesh": 0.0, "parting_C8–H9_Å": 1.32, "forming_H9–O21_Å": 1.25, "bonded": "C to 1 Pt (×3); O to 3 Pt"}, "after": {"eV_against_the_top_on_the_structures_mesh": -0.27, "parting_C8–H9_Å": 1.95, "forming_H9–O21_Å": 0.99, "bonded": "C to 1 Pt (×3); O to 3 Pt"}}, "at_the_top": {"bonds_to_the_slab_Å": {"C1–Pt(s)": [2.11], "C3–Pt(s)": [2.13], "C13–Pt(s)": [2.17], "O21–Pt(s)": [2.08, 2.1, 2.12]}, "own_bonds_Å": {"C1–C3": 1.5, "C3–C5": 1.53, "C5–C8": 1.51, "C8–H9": 1.32, "C8–C11": 1.41, "C11–C13": 1.44, "C13–C15": 1.52, "C1–C18": 1.52, "C15–C18": 1.53, "H9–O21": 1.25}, "bader_charge_e": -0.36, "bader_charges_e": {"C1": -0.04, "C3": -0.04, "C5": 0.05, "C8": -0.13, "C11": -0.02, "C13": -0.05, "C15": 0.04, "C18": 0.05, "O21": -0.84}, "work_function_eV": {"clean": 5.95, "with_it": 4.59}, "d_band_centre_of_the_bonded_atoms_when_clean_eV": -2.18, "largest_move_of_a_slab_atom_Å": 0.48, "wavenumbers_cm-1": "1047i 96 97 138 169 231 237 294 311 326 336 375 395 426 473 538 594 605 667 717 738 767 811 818 836 914 931 957 986 996 1008 1037 1044 1124 1147 1175 1200 1212 1220 1247 1255 1273 1292 1318 1332 1346 1371 1381 1400 1404 1433 1514 2736 2881 2890 2899 2901 2914 2923 2960 2963 2986 3009", "structure_Å": "C1 0.00 0.00 2.25; H2 1.00 -0.46 2.37; C3 -1.04 -1.08 2.33; H4 -0.53 -2.06 2.36; C5 -2.06 -1.06 3.47; H6 -1.53 -0.77 4.39; H7 -2.39 -2.10 3.63; C8 -3.32 -0.23 3.30; H9 -3.81 -0.87 2.26; H10 -4.14 -0.52 3.98; C11 -3.44 1.09 2.82; H12 -4.48 1.44 2.78; C13 -2.50 2.06 2.34; H14 -3.01 3.04 2.28; C15 -1.12 2.31 2.92; H16 -1.27 2.86 3.87; H17 -0.64 3.06 2.24; C18 -0.10 1.19 3.17; H19 0.89 1.67 3.20; H20 -0.26 0.79 4.19; O21 -3.91 -1.40 1.13; Pt(s) 0.13 0.45 0.19; Pt(s) -1.93 -1.24 0.40; Pt(s) -2.53 1.57 0.24; Pt(s) -4.53 -3.06 0.01; Pt(s) -4.89 0.01 -0.04"}}, "run_times": ["a search for a fragment's poses with the learned potential PET-MAD (96 atoms): 947 s on 16 vCPUs (Intel Xeon).", "a search for a step's saddles with the learned potential PET-MAD (97 atoms): 2,088 s on 16 vCPUs (AMD EPYC).", "rev-vdW-DF2 search for a saddle and its ends in our DFT code, with the learned potential PET-MAD choosing the steps (97 atoms): 984 s on 16 vCPUs (Intel Xeon).", "rev-vdW-DF2 relaxation of a slab in our DFT code (76 atoms): 85 s on 16 vCPUs (Intel Xeon).", "rev-vdW-DF2 single point on a slab in our DFT code, with a search for lower electronic states, 3 runs (76 to 97 atoms): 26 to 482 s each on 16 vCPUs (AMD EPYC).", "r²SCAN+rVV10 single point on a slab in our DFT code, with a search for lower electronic states, 2 runs (76 to 97 atoms): 201 to 271 s each on 16 vCPUs (AMD EPYC).", "optB88-vdW single point on a slab in our DFT code, with a search for lower electronic states, 2 runs (76 to 97 atoms): 104 to 106 s each on 16 vCPUs (AMD EPYC).", "RPBE single point on a slab in our DFT code, with a search for lower electronic states, 2 runs (76 to 97 atoms): 88 to 132 s each on 16 vCPUs (Intel Xeon).", "searches for saddles and their ends with a learned potential, and not DFT (97 atoms): 21 s on one shared H100.", "rev-vdW-DF2 force constants of an adsorbate by finite differences in our DFT code, 4 runs (97 atoms): 930 to 1,668 s each on 16 vCPUs (AMD EPYC, Intel Xeon)."]}